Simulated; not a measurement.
{"formula": "CeZnPN", "space_group": "R-3m", "property": "Bader charges", "method": {"name": "r²SCAN, with Bader's analysis of the density", "program": "our DFT code", "known_error": "In our tests on over 100 crystals, our DFT code's and VASP's mean charges of an element differed by 0.01 e in the median, and by about 0.3 e at most, in perchlorates, where our DFT code's match a calculation with all the electrons."}, "notes": ["A Bader charge is not an oxidation state: in a salt it's usually smaller, and in an alloy it also counts how the atoms share the space.", "Our own script averages the atoms' charges, and gives any maximum of the density on a bond between two like atoms of a non-metal or metalloid to those atoms."], "values": {"mean_charges_e": {"Ce": 1.98, "Zn": 0.65, "P": -1.16, "N": -1.47}, "mean_basin_volumes_Å3": {"Ce": 17.6, "Zn": 13.3, "P": 23.6, "N": 14.4}}, "structure": {"cell": {"a": 3.938, "c": 30.756}, "sites": [["Ce", "6c", 0, 0, 0.1209], ["Zn", "6c", 0, 0, 0.3033], ["P", "6c", 0, 0, 0.386], ["N", "6c", 0, 0, 0.1948]], "relaxed_in": "r²SCAN", "starting_structure": "a calculated one, made by putting other elements into a structure from the Materials Project or the Crystallography Open Database and relaxing it with the learned potential PET-OMat"}, "ground_state": {"method": "r²SCAN", "program": "our DFT code", "energy_above_hull_meV_per_atom": 0, "magnetic_order": "none"}, "notes_on_the_results": {"notes": ["The remaining notes are on the crystal's structure and ground state.", "At its size, the gap in r²SCAN is typically 20 to 40% too narrow, by our tests, and can be under half the real one."]}, "run_times": {"this_property": ["Our DFT code, r²SCAN single point with Bader charges (8 atoms, 392 k-points): 36 s on 4 vCPUs (Intel Xeon)."]}}